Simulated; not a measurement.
{"material": "amorphous Al₀.₇Hf₀.₃O₁N₀.₄₃ on GaN", "family": "amorphous insulators on GaN and silicon carbide", "design": {"channel": "GaN", "host": "Al", "guest": "Hf", "share": 0.3, "nitrogen": 0.3}, "what": "band alignment of amorphous Al₀.₇Hf₀.₃O₁N₀.₄₃ on GaN(0001)", "method": "The line-up is the mean of 10 stacks in r²SCAN, and the insulator's edges are the median of 6 vibrating cells in dielectric-dependent PBE0. All were quenched with the learned potential PET-MAD. The channel's edges are HSE06's, with spin–orbit coupling. The code is our DFT code, but for the channel's lattice and spin–orbit shift and the permittivity, which are VASP's. The interfaces are abrupt, with no interlayer. A stack has a gap if r²SCAN gives it over 0.3 eV at its one k-point. The others are averaged in, and the barriers are unsound if they are the majority. VASP is version 6.6.1, in our patched build r9 for the channel, and our patched build r10 for the permittivity. Stacks and cells of the glass are tested by their structures, with limits of our own, and those that fail are left out of the means. A stack fails if no chain of bonds leads through its insulator, if it holds a molecule of N₂, or if it partly crystallised. A cell of the glass fails for either of the last two reasons, and also counts as partly crystallised if neighbouring cations' bond-order vectors q₆ overlap by over 0.5 on average. One with a bond between two anions is also run in r²SCAN on 2×2×2 k-points, and fails unless it has a gap of at least 0.5 eV there. Any that fail several tests are counted under only one. The method's own check against measurements was made without these tests. In 1 of the 6 cells of the glass that count, the relaxation stopped with a force of over 0.1 eV/Å left. The largest is 0.15 eV/Å. PET-MAD gives forces in two ways, as the gradient of its energy and by a quicker direct prediction, which needn't agree with it. The glass alone was quenched with the gradient. The stacks, and the glasses in the method's own check against measurements, were quenched with the direct forces. On average, the middles of the stacks' films are 89% as dense as the glass. The optical permittivity is from r²SCAN in VASP.", "check_against_measurements": {"summary": "Barriers for holes were compared with 18 photoemission values from three groups, mostly of simple oxides on GaN. A change of insulator within one group's values was 0.63 eV off, against 1.03 eV for predicting no change, but among the metal oxides alone it was hardly better than predicting no change. Barriers for electrons failed the same check (1.6 eV off, no better than no change), and oxynitrides, the interface's own dipole and the other properties are unchecked.", "properties": {"barrier for holes": {"bar": "missed, with an error in a change of 0.63 eV, where 0.5 was allowed and predicting no change gives 1.03", "least_change_taken_as_resolved": "0.65 eV"}}, "failed": {"barrier for electrons": "an error in a change of 1.63 eV, against a bar of 0.50 and 1.60 for predicting no change"}}, "known_limit": "Against 12 measured cases on GaN and SiC, ten of this method's conduction edges were within about 0.8 eV, as often high as low. MgO's was about 3 eV too low, and that of an oxide of Al and Ti 1.5 eV too high. So a change in the barrier for electrons between insulators was no better than predicting none.", "caveats": ["By our own rule, a cell is partly crystallised if its cations' strongest Bragg peak is over half a perfect crystal's. Glassy ones have 0.15 to 0.4 of it, and some lie between.", "The hybrid's gaps of these glasses can miss those of real films by about 2 eV either way. Silica's is 9.9 eV against a measured 8.9 (Afanas'ev and Stesmans, 2000), and MgO's barriers on GaN are 2.3 eV for holes and 0.1 for electrons, against a measured 1.2 and 2.8 (Supardan and colleagues, 2019)."], "against_photoemission": "This very pair wasn't compared. In the check's Al₂O₃ on GaN, the insulator's conduction edge over the channel's valence edge is 0.13 eV above the median of 3 series of measurements (whose values span 0.8 eV), and the barrier for holes is within 0.1 eV of the median of 2 series of measurements (whose values span 0.8 eV). Nitrogen moves the valence edge, and this design may miss by another amount.", "percent_of_stacks_with_a_gap": 100.0, "channel_gap_ev": 3.154, "values": {"electron_barrier_ev": 1.548, "hole_barrier_ev": 0.439, "insulator_gap_ev": 5.141, "density_g_cm3": 5.503, "optical_permittivity": 3.869}, "standard_errors_of_sampling": {"electron_barrier_ev": 0.124, "hole_barrier_ev": 0.115, "insulator_gap_ev": 0.044, "density_g_cm3": 0.044, "optical_permittivity": 0.016}, "tests_of_the_structures": {"stacks": {"calculated": 10, "passed": 10}, "cells_of_the_glass": {"calculated": 6, "passed": 6}}, "definitions": "The barrier for holes is the channel's valence edge less the insulator's, and that for electrons is the insulator's conduction edge less the channel's. By our own rule, the glass's valence edge passes over one filled level for every 20 anions, which in oxides usually puts it 0.2 to 0.7 eV under the highest, and with nitrogen can put it further. Its conduction edge passes over up to as many empty levels that are spread over fewer than ten atoms.", "run_times": ["r²SCAN and HSE06 on the channel's crystal in our DFT code (4 atoms): 11 s on 16 vCPUs (Intel Xeon).", "melt and quench of the insulator on the channel with PET-MAD, 10 runs (305 atoms): 1,012 to 1,659 s each on 16 vCPUs (AMD EPYC, Intel Xeon).", "r²SCAN relaxation of the stack in our DFT code, 10 runs (395 atoms): 404 to 1,120 s each on 16 vCPUs (Intel Xeon).", "melt, quench and vibrations of the glass with PET-MAD, on its energy's gradient, 6 runs (122 atoms): 3,407 to 4,444 s each on 4 vCPUs (AMD EPYC).", "r²SCAN relaxation of the glass in our DFT code, 6 runs (122 atoms): 259 to 600 s each on 16 vCPUs (AMD EPYC, Intel Xeon).", "levels of the glass in our DFT code, once with HSE06 and twice with dielectric-dependent PBE0, 6 runs (122 atoms): 296 to 599 s each on 16 vCPUs (AMD EPYC, Intel Xeon)."]}